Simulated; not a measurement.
{"formula": "Ag2GaBi", "space_group": "R-3m", "property": "orbital make-up of the electronic states", "method": {"name": "r²SCAN, with Löwdin's projections of the states", "program": "our DFT code", "known_error": "In our tests on 61 crystals, our DFT code and VASP agreed within 0.05 eV on a centre and 1 point on a share nine times in ten, but another choice of orbitals often changes a share by 10 to 60% of itself, and typically moves a centre by 0.1 eV, or by 0.3 for an early metal's d and 0.7 for a metal's p."}, "notes": ["Our DFT code projects the states on free atoms' orbitals, made orthogonal by Löwdin's method, and our own script averages over energy, so counts and shares are approximate.", "A shell's centre is the mean energy of the middle 80% of its filled states, over all its element's atoms, and its marks are the means around their 10% and 90% points. Its count includes its share of the bonds, so a formally empty shell has one too.", "Energies are from the Fermi level, and states are counted down to −12 eV, or −17 for Ga 4s, Ga 4p, Bi 6s and Bi 6p. A shell may have gaps between its marks, so its centre is a mean and needn't be a level. Weight in a distant band can pull a mark far out, and the centre too.", "Densities of states are of both spins, and are converged to about 5%, except beside narrow peaks and in dips. Those at the Fermi level are averaged over about 0.1 eV, so beside a steep edge they take in its tail.", "The rest of the states lies in shells that aren't named, such as most elements' outer s, or in no orbital, as between the atoms. Most metals' empty p shells aren't projected on, so their neighbours' counts and shares take in part of that weight.", "These states are calculated without spin–orbit coupling, which would split Bi 6p."], "structure": {"cell": {"a": 4.476, "c": 14.992}, "sites": [["Ag", "6c", 0, 0, 0.2823], ["Ga", "3a", 0, 0, 0], ["Bi", "3b", 0, 0, 0.5]], "relaxed_in": "r²SCAN", "starting_structure": "a calculated one from the Alexandria database"}, "values": {"filled_shells": {"Ag 4d": {"electrons_per_atom": 9.8, "centre_eV": -5.24, "lower_mark_eV": -6.1, "upper_mark_eV": -4.2}, "Ga 4s": {"electrons_per_atom": 1.5, "centre_eV": -6.17, "lower_mark_eV": -8.2, "upper_mark_eV": -1.3}, "Ga 4p": {"electrons_per_atom": 2.2, "centre_eV": -3.32, "lower_mark_eV": null, "upper_mark_eV": -0.6}, "Bi 6s": {"electrons_per_atom": 1.9, "centre_eV": -10.81, "lower_mark_eV": -11.8, "upper_mark_eV": -4.2}, "Bi 6p": {"electrons_per_atom": 3.3, "centre_eV": -2.83, "lower_mark_eV": -6.3, "upper_mark_eV": -0.5}}, "states_at_the_fermi_level_per_eV_per_atom": 0.35, "mean_states_per_eV_per_atom_in_ranges_from_the_fermi_level": {"−1.5 to 0 eV": 0.36, "−0.3 to 0 eV": 0.36, "0 to 0.3 eV": 0.34, "0 to 1.5 eV": 0.35}, "shares_at_the_fermi_level_percent": {"Bi 6p": 48, "Ga 4p": 23, "Ag 4d": 9, "Ga 4s": 8, "Bi 6s": 2, "the rest": 11}, "states_at_the_fermi_level_per_eV_per_atom_of_its_element": {"Ag 4d": 0.062, "Ga 4s": 0.11, "Ga 4p": 0.33, "Bi 6s": 0.031, "Bi 6p": 0.68}}, "ground_state": {"method": "r²SCAN", "program": "our DFT code", "energy_above_hull_meV_per_atom": 152, "magnetic_order": "none"}, "notes_on_the_results": {"notes": ["Part of Ga 4p lies far down, among the s bands, which pull its lower mark down to −7.9 eV, so that isn't given as a value.", "Within 1.5 eV of the Fermi level the density of states, per eV and atom and averaged over about 0.1 eV, is highest (0.38) at −0.45 eV. Within 1.5 eV of the Fermi level it is lowest (0.32) at −0.95 eV."]}, "run_times": {"this_property": ["Our DFT code, r²SCAN single point with density of states (4 atoms, 10×10×10 k-mesh, 18×18×18 k-mesh for the density of states): 11 s on 16 vCPUs (Intel Xeon)."]}}